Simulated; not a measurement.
{"formula": "YTiO3", "space_group": "Pnma", "property": "the optical frequencies, with the atoms that move in each", "method": {"name": "lattice dynamics at Γ, starting from the crystal as relaxed in vdW-DF3-opt2", "program": "VASP 6.6.1", "run_in": "vdW-DF3-opt2", "as_run": ["VASP calculated the vibrations at Γ from displacements in vdW-DF3-opt2, for the relaxed crystal, in its magnetic order."], "in_general": "The harmonic frequencies at the zone centre of the primitive cell are calculated in the ground state's own method and magnetic order, for a metal or an insulator. They leave out the longitudinal shift, anharmonicity and the rest of the zone, so they can't show that a crystal is stable. Against 15 or more crystals' measurements, r²SCAN's and HSE06's highest frequency was typically 2 or 3% off, more if soft. Our DFT code gives the force constants, or VASP the forces on displaced atoms, from which our own scripts take them. The scripts impose the crystal's symmetry and the acoustic sum rule, and find the modes.", "caveats": ["The ground state's runs didn't search the filling of the open d or f shell, so a state of lower energy, perhaps with a gap, may have been missed."]}, "notes": ["VASP calculated the vibrations at Γ from displacements in vdW-DF3-opt2, for the relaxed crystal, in its magnetic order."], "values": {"lowest_optical_vibration_at_Γ_in_cm⁻¹": 94, "highest_vibration_at_Γ_without_the_longitudinal_shift_in_cm⁻¹": 536}, "structure": {"cell": {"a": 5.677, "b": 7.608, "c": 5.296}, "sites": [["Y", "4c", 0.0723, 0.25, 0.4795], ["Ti", "4a", 0, 0, 0], ["O", "4c", 0.4548, 0.25, 0.62], ["O", "8d", 0.1973, 0.5572, 0.6891]], "relaxed_in": "vdW-DF3-opt2", "starting_structure": "a measured one from the Crystallography Open Database"}, "notes_on_the_results": {"notes": ["Optical vibrations at Γ in cm⁻¹, each with the element that has the largest share of its kinetic energy: 94 (67% Y), 132 (92% Y), 133 (75% Y), 142 (93% Y), 147 (70% Y), 147 (73% Y), 155 (93% Y), 164 (52% O), 165 (79% Y), 167 (40% Ti), 187 (73% Ti), 192 (44% Y), 205 (96% Y), 223 (37% Y), 226 (86% Ti), 242 (68% Ti), 251 (78% O), 266 (78% O), 272 (63% O), 280 (89% O), 286 (52% O), 300 (78% Ti), 304 (96% O), 308 (93% O), 311 (98% O), 314 (79% O), 321 (75% Ti), 329 (64% Ti), 335 (93% O), 337 (95% O), 338 (59% O), 347 (68% Ti), 350 (71% Ti), 354 (55% O), 356 (71% O), 385 (84% O), 397 (99% O), 399 (74% Ti), 419 (100% O), 424 (90% O), 425 (97% O), 454 (100% O), 462 (99% O), 462 (100% O), 475 (88% O), 480 (100% O), 484 (89% O), 487 (100% O), 487 (96% O), 491 (79% O), 507 (99% O), 511 (86% O), 511 (92% O), 518 (93% O), 519 (92% O), 526 (100% O), 536 (99% O).", "Each element's frequency in cm⁻¹, if one of its atoms moved in every primitive cell, all in step, with the other atoms held, as a root mean square over sites and directions: Y 184, Ti 302 and O 401. The root mean square of all the frequencies at Γ, with the three acoustic ones as zero, is 349 cm⁻¹."]}, "run_times": {"this_calculation": ["VASP, vdW-DF3-opt2 forces in one displaced cell for Γ phonons, 20 runs (20 atoms, 420 k-points, spin-polarised): 54 min to 2.9 h each on 16 vCPUs, summing to 35 h."]}}